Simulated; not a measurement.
{"formula": "Sm2Ti2O5S2", "space_group": "I4/mmm", "property": "doping limits", "method": {"name": "r²SCAN supercells of the charged native defects, at one k-point, corrected for their size, and set against HSE06's band edges", "program": "VASP 6.6.1, with our DFT code for the band edges and the permittivity, and pydefect 0.10.1 for the correction", "known_error": "Where two crystals' limits differed by 0.75 eV or more, the one with the lower value had reached the higher measured carrier density in 26 of 26 p-type pairs, mostly against three oxides, and 36 of 47 n-type ones, and in wide gaps the limits can be too hopeful by 0.7 eV or more."}, "notes": ["The limits are from vacancies of Sm, Ti, O and S; interstitial Sm, Ti, O and S; the antisites O on Sm, O on Ti, S on Sm, S on Ti, Sm on O, Sm on S, Ti on O, Ti on S, Ti on Sm and Sm on Ti. Net charges are in brackets, with any spin. With its electrons paired, each is taken at its usual charges, or, if it has none, at growing charges of both signs, up to one that is too great for it, and beyond 4 only as far as its ions' full charges lead. Unpaired electrons are tried where one of those states has a level for them. A listed state needn't be the defect's stable one anywhere in the gap, and at a high charge may include carriers that the host traps beside it. The supercell has 99 atoms, and its images lie 11.4 Å apart. There, at one mean-value k-point, away from Γ, VASP relaxed 105 defect structures with PBEsol, and then, with r²SCAN, each defect's best at each charge that it held. A relaxation stops, often at its first step in the second functional, once it is predicted to gain under 4 meV more in the first or 8 meV in the second, and that gain is counted. One that runs out of steps may have up to 50 meV left. The size correction (after Kumagai and Oba) uses a static permittivity of 24 to 59 by axis.", "A limit is the Fermi level at which the first of these native defects costs nothing, and says nothing of whether a dopant dissolves or is shallow.", "The remaining notes are on the crystal's structure and ground state.", "Sm is calculated as trivalent, with its 4f electrons held in the core, so their moment and levels are left out. Its PAW file is pslibrary's, regenerated with an added f projector that was set by agreement with VASP.", "Sm's empty 4f level may really lie below the conduction band, and narrow the gap.", "The gap in r²SCAN is typically 20 to 30% too narrow, by our tests."], "structure": {"cell": {"a": 3.816, "c": 23.136}, "sites": [["Sm", "4e", 0, 0, 0.3344], ["Ti", "4e", 0, 0, 0.0776], ["O", "2a", 0, 0, 0], ["O", "8g", 0, 0.5, 0.0972], ["S", "4e", 0, 0, 0.2038]], "relaxed_in": "r²SCAN", "starting_structure": "a measured one from the Crystallography Open Database"}, "values": {"host_band_gap_eV": 1.98, "p_type_limit_above_valence_band_eV": null, "n_type_limit_below_conduction_band_eV": -0.89, "growth_for_these_limits": "the best for each doping"}, "ground_state": {"method": "r²SCAN", "program": "our DFT code", "energy_above_hull_meV_per_atom": 0, "magnetic_order_without_4f_moments": "none"}, "notes_on_the_results": {"notes": ["Aligned by the mean electrostatic potential, HSE06's valence-band top lies 0.36 eV below r²SCAN's, and its conduction-band bottom 0.46 eV above r²SCAN's, whose gap is 1.15 eV with the supercell's settings. The 4f electrons of Sm are held in the core, so any band edge, level or trapping that they would bring is left out. The chemical potentials are bounded by the crystal's competing phases, calculated in our DFT code with r²SCAN at 0 K, and by O₂ at 1000 K and 1 bar, with free energies from CODATA and the NIST-JANAF tables. Any lower form of its own formula is ignored.", "p-type limit: not settled, since a calculation gave no energy for interstitial Ti (4+), which might pin first. The structures that did settle put it at 0.59 eV or more, counted from the valence-band top into the gap. With the Fermi level at that value, interstitial Sm (3+) costs nothing. This is with chemical potentials, counted from the elements at 0 K, of −6.36 eV for Sm, −5.09 eV for Ti, −2.45 eV for O and 0.00 eV for S, in equilibrium with elemental S, solid TiO₂ from the Materials Project and solid Sm₂Ti₄O₁₁ (structure by analogy). The limit depends on how stable solid Sm₂Ti₄O₁₁ really is, for which only a predicted structure was used.", "In that growth, with the Fermi level at the valence-band top, the formation energies, in the order in which the donors would pin it, are −1.78 eV for interstitial Sm (3+), −1.76 eV for Sm on O (5+), −0.20 eV for the S vacancy (2+), 0.42 eV for Ti on O (6+), 0.16 eV for the O vacancy (2+), 0.69 eV for Ti on O (5+, spin 1/2), 1.68 eV for Ti on S (6+), 1.79 eV for Ti on O (4+), 0.67 eV for Ti on Sm (+), 3.49 eV for Ti on S (5+, spin 1/2), 3.92 eV for Sm on S (5+), 4.15 eV for Ti on S (4+), 4.64 eV for Sm on S (4+, spin 1/2), 4.11 eV for Ti on O (3+, spin 1/2), 1.80 eV for S on Sm (+), 6.01 eV for Sm on S (3+) and 5.51 eV for Ti on O (2+). Interstitial Sm (3+) has 8 O at 2.47 to 2.59 Å.", "n-type limit: −0.89 eV, counted from the conduction-band bottom into the gap, and so inside the band. Only with the Fermi level there would the Sm vacancy (3−) cost nothing. This is in the growth that favours n-type doping most, with chemical potentials, counted from the elements at 0 K, of −3.32 eV for Sm, −1.45 eV for Ti, −4.35 eV for O and −1.92 eV for S, in equilibrium with solid Sm₂O₂S from the Materials Project, solid Sm₃Ti₄O₁₂ (structure by analogy) and solid Sm₄Ti₄O₉S₄ from the Materials Project. The limit depends on how stable solid Sm₃Ti₄O₁₂ really is, for which only a predicted structure was used.", "In that growth, with the Fermi level at the conduction-band bottom, the formation energies, in the order in which the acceptors would pin it, are 2.67 eV for the Sm vacancy (3−), 3.85 eV for the Ti vacancy (4−), 2.03 eV for interstitial O (2−), 2.74 eV for interstitial S (2−), 1.44 eV for Sm on Ti (−), 6.34 eV for O on Sm (3−), 9.77 eV for O on Ti (4−), 11.10 eV for O on Ti (3−, spin 1/2), 7.52 eV for O on Sm (2−, spin 1/2), 3.84 eV for interstitial S (−, spin 1/2), 12.30 eV for O on Ti (2−, spin 1), 7.04 eV for S on Sm (−) and 8.97 eV for O on Sm (−). Around the Sm vacancy (3−), its 4 nearest O (at first 2.48 Å away) move about 0.2 Å outwards, and its 5 nearest S (at first 2.84 to 3.02 Å away) move by under 0.05 Å on average.", "O on Sm (+), O on Ti (2+), O on Ti (+), S on Sm (3+), S on Sm (2+), S on Ti (2+), S on Ti (+) and O on Ti (−) are left out, since each doesn't hold that charge here, and takes electrons from the valence band or from distant atoms. The S vacancy (+), Sm on O (+), Sm on O (3+), Sm on S (+), Ti on S (2+), the S vacancy (2−), the S vacancy (−), O on Sm (5−), O on Sm (4−), O on Ti (6−), O on Ti (5−), S on Sm (3−), S on Sm (2−), S on Ti (2−), S on Ti (−), Sm on O (−), Sm on S (−), Ti on O (2−), Ti on O (−), Ti on S (2−) and Ti on S (−) are left out, since each doesn't hold that charge here, and gives electrons to the conduction band or to distant atoms. Whether a defect holds a charge was tested only in PBEsol or r²SCAN, so a state that is left out might be held with the Fermi level between r²SCAN's band edge and HSE06's. The n-type limit lies beyond r²SCAN's own band edge, so such a state could pin the Fermi level sooner. Far inside a band, a charge state that wasn't calculated can form first. So may one that the defect doesn't hold at the band's edge. Such a limit can therefore be too hopeful, by up to about 1 eV."]}, "run_times": {"this_property": ["Our DFT code, r²SCAN single point (11 atoms, 49 k-points): 6 s on 4 vCPUs (AMD EPYC).", "Our DFT code, HSE06 single point with band energies (11 atoms, 147 k-points, bands at 1 k-point): 1.9 min on 16 vCPUs (AMD EPYC).", "Our DFT code, r²SCAN single point with band energies (11 atoms, 144 k-points, bands at 4 k-points): 11 s on 4 vCPUs (AMD EPYC).", "Our DFT code, r²SCAN DFPT Γ-point phonons, permittivity and Born charges with their ground state (11 atoms, 128 k-points, 512-point k-mesh for the field's response in a reduced basis, 1,536-point k-mesh for the sum of the electric susceptibility): 7.8 min on 16 vCPUs (AMD EPYC).", "pydefect, finite-size charge corrections, 135 runs: 2 to 4 s each on 4 vCPUs, summing to 4.7 min.", "Its runs, timed or not, include those on the perfect crystal, and any on an element, but not those behind its hull of competing phases."]}}